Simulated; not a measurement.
{"material": "Hf0.75Zr0.25O2 with uncompensated vacancies on 4.69% of the O sites, stress-free", "series": ["Hf0.75Zr0.25O2 with n uncompensated anion vacancies, in a cell of 32 formula units, stress-free: the number n changes", "Fluorite oxides with 3 uncompensated anion vacancies, in a cell of 32 formula units, stress-free: the host changes"], "method": "Plane-wave PAW DFT in our DFT code, with static nuclei, in a neutral periodic cell of 32 formula units, Hf24Zr8O61. Structures were searched with the learned potential PET-MAD, which also proposed the steps, and relaxed on r²SCAN+rVV10's forces at the k-point (¼, ¼, ¼). Values in r²SCAN, PBEsol and LDA are each relaxed again in that functional, on its own lattice, and HSE06's are single points on the r²SCAN+rVV10 structures. Energies, gaps and charges are taken on four k-points that include Γ, after a search for lower electronic states, which also tries spin in the main method, and in the others if the gap is narrow. A gap is between the last filled and the first empty level there, a defect's included. The smooth cutoff is centred at 570 eV, or 510 eV in HSE06. The cell's edges are free and its angles held, but for the monoclinic phase's own. The polar phase's long axis is a, its polar and spacer layers alternate along b, and its polar axis is c. Space groups are those of the pure oxides. Each phase was tested for a plateau by relaxing its atoms further, towards 0.001 eV/Å, and then its cell if they moved, and any fall of over 0.5 meV per formula unit was kept. The cations are in one fixed quasi-random arrangement. Coordinations are Hoppe's effective ones, with their weighted bond lengths. Uncompensated vacancies were put in one at a time, and r²SCAN+rVV10 tried each on every distinct site of each stress-free phase. The search for the tetragonal phase leans against forms in which Hf and Zr lose their eighth bond, and of two searches for a sevenfold phase, one that keeps it whole is preferred to one that half collapses. Two cells' levels are lined up by the mean electrostatic potential at their O atoms. There is no vibrational, surface or interface energy.", "known_errors": ["The checks against measurements give mean differences, for r²SCAN+rVV10 unless another method is named. Our marks were set beforehand. A value's is in brackets, and changes between compositions or stresses have to be within 50% of their size, with 80% going the right way.", "The polar phase's lattice constants, against measured ones of HfO2 with Ce, Y or Zr and of ZrO2: 0.6% off on 16 values (mark 1%). This met our marks.", "The HSE06 gap, against a film of Hf0.5Zr0.5O2: 6% too high on 1 value (mark 10%). This met our marks.", "The tetragonal phase's energy over the monoclinic's at 0 K, against the heats of that change in hot HfO2 and ZrO2: 28% too high on 2 values (mark 30%); the change is 98% off. This missed our marks.", "Whether the dopants with which one lab found a high remanent polarisation (Y, La, Sr, Ba, Nd, Sm and Er) favour polar over monoclinic HfO2, at 6.25%, more than those with a low one (Al, Ga, In, Mg, Co and Ni): 42 of 42 pairs go the right way. This met our marks. The order within either group wasn't tested.", "Which way HfO2's phases move with more Y, Sr, Ba, Mg or Ce, against experiment: 5 of 6 go the right way. This met our marks. The wrong one is Mg's.", "Other dopants weren't checked, nor the effects of vacancies or strain.", "VASP's r²SCAN+rVV10 differs by 6% on 23 energies (of 36 meV per formula unit on average).", "In undoped crystals, on 33 energies (of 47 meV per formula unit on average), the differences from the RPA are 6% for r²SCAN+rVV10, 33% for r²SCAN, 13% for PBEsol, 35% for LDA and 50% for HSE06.", "A doped cell's stress-free phases are searched twice, the second time harder. So a lower form may remain.", "Another quasi-random arrangement of the dopants changed 84 energies between phases by 24% on average, and 28 meV per formula unit at most."], "energy_over_the_polar_phase_meV_per_formula_unit": {"monoclinic (P2₁/c)": {"r²SCAN+rVV10": -30.9, "r²SCAN": -46.9, "PBEsol": -44.9, "LDA": -33.3, "HSE06": -54.7, "methods_agree_on_the_sign": "yes"}, "antipolar orthorhombic (Pbca)": {"r²SCAN+rVV10": -18.7, "r²SCAN": -14.9, "PBEsol": -15.8, "LDA": -17.7, "HSE06": -12.0, "methods_agree_on_the_sign": "yes"}, "tetragonal (P4₂/nmc)": {"r²SCAN+rVV10": 54.1, "r²SCAN": 54.8, "PBEsol": 53.1, "LDA": 44.1, "HSE06": 52.7, "methods_agree_on_the_sign": "yes"}}, "lowest_of_these": {"r²SCAN+rVV10": "monoclinic", "r²SCAN": "monoclinic", "PBEsol": "monoclinic", "LDA": "monoclinic", "HSE06": "monoclinic"}, "changes": {"from": "Hf0.75Zr0.25O2, stress-free", "the monoclinic (P2₁/c) phase's energy over the polar phase's, in meV per formula unit": {"r²SCAN+rVV10": 10.6, "r²SCAN": 11.8, "PBEsol": 13.7, "LDA": 13.5, "HSE06": 12.8, "methods_agree_on_the_sign": "yes"}, "the antipolar orthorhombic (Pbca) phase's energy over the polar phase's, in meV per formula unit": {"r²SCAN+rVV10": -0.4, "r²SCAN": -0.4, "PBEsol": -0.4, "LDA": -0.4, "HSE06": 0.0, "methods_agree_on_the_sign": "too close to tell"}, "the tetragonal (P4₂/nmc) phase's energy over the polar phase's, in meV per formula unit": {"r²SCAN+rVV10": -13.4, "r²SCAN": -14.6, "PBEsol": -9.7, "LDA": -9.6, "HSE06": -12.9, "methods_agree_on_the_sign": "yes"}, "the polar phase's gap, in eV": {"r²SCAN+rVV10": -3.51, "r²SCAN": -3.52, "PBEsol": -3.22, "LDA": -3.26, "HSE06": -4.09, "methods_agree_on_the_sign": "yes"}, "the polar phase's last filled and first empty levels, in eV": {"HSE06": [3.7, -0.4]}}, "phases": {"polar orthorhombic (Pca2₁)": {"search": "The last vacancy had 62 distinct sites, and r²SCAN+rVV10 refined 6.", "r²SCAN+rVV10": {"a_b_c_A": [5.236, 5.026, 5.035], "volume_per_cation_site_A3": 33.13, "by_element": {"Hf": {"coordination": 6.6, "bond_A": 2.128, "bader_charge_e": 2.68}, "Zr": {"coordination": 5.9, "bond_A": 2.144, "bader_charge_e": 2.37}, "O": {"coordination": 3.4, "bond_A": 2.13, "bader_charge_e": -1.37}}, "mean_anion_shifts_from_fluorite_A": {"tetragonal_along_a": 0.358, "polar_along_c": 0.292, "antipolar_along_c": 0.288}, "rms_shift_from_the_pure_phase_A": 0.05}, "r²SCAN": {"a_b_c_A": [5.25, 5.038, 5.052]}, "PBEsol": {"a_b_c_A": [5.229, 5.023, 5.03]}, "LDA": {"a_b_c_A": [5.185, 4.984, 4.985]}, "gap_eV": {"r²SCAN+rVV10": 1.17, "r²SCAN": 1.15, "PBEsol": 0.9, "LDA": 0.88, "HSE06": 1.73}, "lowest_sites_found": [{"what": "anion vacancy", "bonded_sites": ["Hf", "Hf", "Zr", "Zr"], "nearest_vacancy_A": 4.2}, {"what": "anion vacancy", "bonded_sites": ["Hf", "Zr", "Zr", "Zr"], "nearest_vacancy_A": 2.8}, {"what": "anion vacancy", "bonded_sites": ["Hf", "Zr", "Zr"], "nearest_vacancy_A": 2.8}]}, "monoclinic (P2₁/c)": {"search": "The last vacancy had 62 distinct sites, and r²SCAN+rVV10 refined 6.", "r²SCAN+rVV10": {"a_b_c_A": [5.234, 5.09, 5.2], "angles_deg": [90.0, 90.0, 99.0], "volume_per_cation_site_A3": 34.21, "by_element": {"Hf": {"coordination": 6.6, "bond_A": 2.126, "bader_charge_e": 2.68}, "Zr": {"coordination": 5.8, "bond_A": 2.13, "bader_charge_e": 2.34}, "O": {"coordination": 3.4, "bond_A": 2.128, "bader_charge_e": -1.36}}}, "r²SCAN": {"a_b_c_A": [5.278, 5.117, 5.195], "angles_deg": [90.0, 90.0, 99.3]}, "PBEsol": {"a_b_c_A": [5.246, 5.095, 5.19], "angles_deg": [90.0, 90.0, 99.4]}, "LDA": {"a_b_c_A": [5.187, 5.047, 5.157], "angles_deg": [90.0, 90.0, 99.3]}, "gap_eV": {"r²SCAN+rVV10": 1.11, "r²SCAN": 1.09, "PBEsol": 0.77, "LDA": 0.71, "HSE06": 1.65}, "last_filled_and_first_empty_levels'_shifts_from_the_polar_phase_eV": {"HSE06": [0.07, -0.02]}, "lowest_sites_found": [{"what": "anion vacancy", "bonded_sites": ["Zr", "Zr", "Zr"], "nearest_vacancy_A": 2.5}, {"what": "anion vacancy", "bonded_sites": ["Hf", "Zr", "Zr", "Zr"], "nearest_vacancy_A": 2.5}, {"what": "anion vacancy", "bonded_sites": ["Hf", "Hf", "Zr", "Zr"], "nearest_vacancy_A": 3.8}]}, "antipolar orthorhombic (Pbca)": {"search": "The last vacancy had 62 distinct sites, and r²SCAN+rVV10 refined 6.", "r²SCAN+rVV10": {"a_b_c_A": [5.225, 5.001, 5.035], "volume_per_cation_site_A3": 32.89, "by_element": {"Hf": {"coordination": 6.7, "bond_A": 2.132, "bader_charge_e": 2.7}, "Zr": {"coordination": 5.9, "bond_A": 2.14, "bader_charge_e": 2.31}, "O": {"coordination": 3.4, "bond_A": 2.132, "bader_charge_e": -1.36}}}, "r²SCAN": {"a_b_c_A": [5.235, 5.016, 5.051]}, "PBEsol": {"a_b_c_A": [5.221, 4.998, 5.03]}, "LDA": {"a_b_c_A": [5.182, 4.958, 4.984]}, "gap_eV": {"r²SCAN+rVV10": 1.31, "r²SCAN": 1.29, "PBEsol": 1.01, "LDA": 0.98, "HSE06": 1.84}, "last_filled_and_first_empty_levels'_shifts_from_the_polar_phase_eV": {"HSE06": [-0.01, 0.1]}, "lowest_sites_found": [{"what": "anion vacancy", "bonded_sites": ["Zr", "Zr", "Zr"], "nearest_vacancy_A": 2.5}, {"what": "anion vacancy", "bonded_sites": ["Hf", "Zr", "Zr", "Zr"], "nearest_vacancy_A": 2.5}, {"what": "anion vacancy", "bonded_sites": ["Hf", "Hf", "Zr", "Zr"], "nearest_vacancy_A": 3.6}]}, "tetragonal (P4₂/nmc)": {"search": "The last vacancy had 62 distinct sites, and r²SCAN+rVV10 refined 6.", "r²SCAN+rVV10": {"a_b_c_A": [5.164, 5.045, 5.051], "volume_per_cation_site_A3": 32.9, "by_element": {"Hf": {"coordination": 6.5, "bond_A": 2.138, "bader_charge_e": 2.71}, "Zr": {"coordination": 5.9, "bond_A": 2.157, "bader_charge_e": 2.33}, "O": {"coordination": 3.3, "bond_A": 2.142, "bader_charge_e": -1.37}}, "rms_shift_from_the_pure_phase_A": 0.06, "share_of_Hf_and_Zr_with_eight_bonds_of_those_that_vacancies_allow": 1}, "r²SCAN": {"a_b_c_A": [5.197, 5.074, 5.068]}, "PBEsol": {"a_b_c_A": [5.151, 5.041, 5.047]}, "LDA": {"a_b_c_A": [5.088, 5.001, 5.007]}, "gap_eV": {"r²SCAN+rVV10": 1.09, "r²SCAN": 1.07, "PBEsol": 0.83, "LDA": 0.74, "HSE06": 1.63}, "last_filled_and_first_empty_levels'_shifts_from_the_polar_phase_eV": {"HSE06": [0.02, -0.08]}, "lowest_sites_found": [{"what": "anion vacancy", "bonded_sites": ["Hf", "Zr", "Zr", "Zr"], "nearest_vacancy_A": 2.6}, {"what": "anion vacancy", "bonded_sites": ["Hf", "Zr", "Zr", "Zr"], "nearest_vacancy_A": 2.6}, {"what": "anion vacancy", "bonded_sites": ["Hf", "Zr", "Zr", "Zr"], "nearest_vacancy_A": 4.0}]}, "non-polar orthorhombic (Pbcn)": {"search": "The last vacancy had 62 distinct sites, and r²SCAN+rVV10 refined 6.", "not_found": "In r²SCAN+rVV10 it relaxed to a structure nearer to the polar phase. It ended 0.04 Å rms from the pure polar phase, with 0 atoms over 0.7 Å from its sites, and 4% of the way to the antipolar phase. That end lies at +7.9 meV per formula unit from the polar phase."}}, "r²SCAN+rVV10_structure_of_the_polar_phase": {"cell_A": [[10.472, 0.0, 0.0], [0.0, 10.052, 0.0], [0.0, 0.0, 10.07]], "fractional_positions": {"Hf": "0.0173 0.0092 0.9972; 0.0135 0.0102 0.4965; 0.9829 0.2414 0.7483; 0.0162 0.5075 0.4999; 0.9829 0.7421 0.2519; 0.2333 0.0100 0.7464; 0.2678 0.2404 0.0000; 0.2697 0.2463 0.5026; 0.2340 0.5095 0.7514; 0.2661 0.7410 0.4963; 0.5143 0.0072 0.0005; 0.4826 0.2417 0.2498; 0.4855 0.2416 0.7521; 0.5166 0.5094 0.9999; 0.5167 0.5098 0.5013; 0.4843 0.7397 0.2510; 0.4822 0.7410 0.7516; 0.7326 0.0091 0.2505; 0.7335 0.0086 0.7506; 0.7664 0.2394 0.0000; 0.7659 0.2410 0.5009; 0.7336 0.5095 0.7507; 0.7667 0.7422 0.0005; 0.7658 0.7405 0.5004", "Zr": "0.9880 0.2386 0.2503; 0.0160 0.5060 0.0005; 0.9836 0.7430 0.7494; 0.2346 0.0040 0.2522; 0.2359 0.5124 0.2448; 0.2615 0.7422 0.0012; 0.5149 0.0089 0.5012; 0.7351 0.5068 0.2500", "O": "0.1335 0.1446 0.1300; 0.1312 0.1468 0.6156; 0.1178 0.1466 0.8726; 0.0659 0.4147 0.1832; 0.1803 0.4064 0.4305; 0.0651 0.4125 0.6839; 0.1858 0.4088 0.9305; 0.1164 0.6437 0.3717; 0.1336 0.6453 0.6246; 0.1161 0.6462 0.8826; 0.0740 0.8988 0.1697; 0.1812 0.9132 0.4337; 0.0654 0.9137 0.6830; 0.1861 0.9150 0.9284; 0.3832 0.1028 0.1260; 0.3615 0.1103 0.3760; 0.3832 0.1076 0.6269; 0.3675 0.1043 0.8749; 0.3173 0.3388 0.1783; 0.4362 0.3406 0.4317; 0.3166 0.3411 0.6832; 0.4355 0.3378 0.9330; 0.3848 0.6103 0.1240; 0.3694 0.6034 0.3768; 0.3822 0.6066 0.6249; 0.3676 0.6029 0.8750; 0.4316 0.8419 0.4272; 0.3168 0.8414 0.6783; 0.4336 0.8371 0.9350; 0.6327 0.1443 0.1260; 0.6161 0.1453 0.3757; 0.6332 0.1459 0.6266; 0.6175 0.1446 0.8761; 0.5644 0.4113 0.1822; 0.6847 0.4112 0.4337; 0.5652 0.4121 0.6833; 0.6849 0.4105 0.9330; 0.6350 0.6442 0.1252; 0.6168 0.6461 0.3764; 0.6322 0.6463 0.6263; 0.6166 0.6454 0.8759; 0.5610 0.9103 0.1833; 0.6839 0.9105 0.4321; 0.5652 0.9111 0.6840; 0.6837 0.9109 0.9331; 0.8840 0.1018 0.1251; 0.8668 0.1041 0.3752; 0.8813 0.1049 0.6252; 0.8674 0.1036 0.8745; 0.8158 0.3372 0.1817; 0.9359 0.3355 0.4353; 0.8150 0.3391 0.6830; 0.9349 0.3341 0.9321; 0.8888 0.6098 0.1253; 0.8673 0.6035 0.3764; 0.8820 0.6040 0.6250; 0.8649 0.6057 0.8754; 0.8148 0.8401 0.1833; 0.9340 0.8380 0.4320; 0.8149 0.8392 0.6809; 0.9330 0.8411 0.9311"}}, "run_times": ["one phase's search with PET-MAD, and its r²SCAN+rVV10 relaxations in our DFT code, 5 runs (96 atoms): 64 to 107 s each on 4 vCPUs (AMD EPYC).", "r²SCAN+rVV10 single points in our DFT code with a vacancy on each distinct site, and relaxations with steps from PET-MAD, 3 runs (95 atoms): 2,619 to 3,054 s each on 4 vCPUs (AMD EPYC).", "r²SCAN+rVV10 single points in our DFT code with a vacancy on each distinct site, and relaxations with steps from PET-MAD, 12 runs (93 to 95 atoms): 1,373 to 3,537 s each on 8 vCPUs (AMD EPYC).", "tighter r²SCAN+rVV10 relaxations of the phases in our DFT code, 4 runs (93 atoms): 52 to 400 s each on 8 vCPUs (AMD EPYC, Intel Xeon).", "r²SCAN+rVV10 single points in our DFT code, with a search for lower electronic states and Bader charges (93 atoms): 2,316 s on 16 vCPUs (AMD EPYC).", "the phases, bands and saddle relaxed again in r²SCAN, in our DFT code, with steps from PET-MAD (93 atoms): 38,878 s on 8 vCPUs (AMD EPYC).", "tighter r²SCAN relaxations of the phases in our DFT code (93 atoms): 1,584 s on 8 vCPUs (Intel Xeon).", "r²SCAN single points in our DFT code, with a search for lower electronic states (93 atoms): 1,793 s on 16 vCPUs (AMD EPYC).", "the phases, bands and saddle relaxed again in PBEsol, in our DFT code, with steps from PET-MAD (93 atoms): 25,375 s on 8 vCPUs (AMD EPYC).", "tighter PBEsol relaxations of the phases in our DFT code (93 atoms): 192 s on 8 vCPUs (AMD EPYC).", "PBEsol single points in our DFT code, with a search for lower electronic states (93 atoms): 777 s on 16 vCPUs (AMD EPYC).", "the phases, bands and saddle relaxed again in LDA, in our DFT code, with steps from PET-MAD (93 atoms): 27,623 s on 8 vCPUs (AMD EPYC).", "tighter LDA relaxations of the phases in our DFT code (93 atoms): 496 s on 8 vCPUs (Intel Xeon).", "LDA single points in our DFT code, with a search for lower electronic states (93 atoms): 414 s on 16 vCPUs (AMD EPYC).", "HSE06 single points in our DFT code, with a search for lower electronic states (93 atoms): 334 s on one H200."]}